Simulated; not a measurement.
{"formula": "Cu2CdO4", "space_group": "I4_1/a", "property": "effective masses", "method": {"name": "r²SCAN without spin–orbit coupling or phonons, as the bare bands' conductivity masses, averaged over each edge's carriers at 300 K", "program": "The DFT code and BoltzTraP2 26.3.1"}, "notes": ["A carrier's mass is the harmonic mean over directions.", "The distance to the next band is the least at one k-point, among the states within 0.1 eV of the edge.", "Coordinates of k are in the reciprocal axes of the conventional cell.", "The remaining notes are on the crystal's structure and ground state.", "The gap of an oxide of Zn, Cd, In or tetravalent Sn in r²SCAN is often half the real one."], "caution": "Some of these results are doubtful; see the notes after them.", "structure": {"origin_choice": 2, "cell": {"a": 5.648, "c": 9.358}, "sites": [["Cu", "8c", 0, 0, 0], ["Cd", "4b", 0, 0.25, 0.625], ["O", "16f", 0.1424, 0.0284, 0.8252]], "relaxed_in": "r²SCAN", "starting_structure": "a calculated one from the Materials Project"}, "values": {"electron_mass_mₑ": 2.0, "electron_masses_by_direction_mₑ": {"in the ab plane": 1.5, "along c": 5.4}, "electron_density_of_states_mass_mₑ": 3.2, "effective_density_of_conduction_states_at_300_K_per_cm3": 1.5e+20, "conduction_bottom_at": "near k = (0, 0, 0.33)", "distance_to_the_next_conduction_band_eV": 0.82, "hole_mass_mₑ": 3.5, "hole_masses_by_direction_mₑ": {"in the ab plane": 4.9, "along c": 2.3}, "hole_density_of_states_mass_mₑ": 3.5, "effective_density_of_valence_states_at_300_K_per_cm3": 1.6e+20, "valence_top_at": "Γ", "distance_to_the_next_valence_band_eV": 0.23}, "ground_state": {"method": "r²SCAN", "program": "dft", "energy_above_hull_meV_per_atom": 0, "magnetic_order": "none"}, "notes_on_the_results": {"notes": ["HSE06 puts the conduction bottom at Γ, so the electrons' masses may differ from these.", "The gap of these bands, 0.60 eV, is well under HSE06's with spin–orbit coupling, 1.76, but HSE06 can overstate the gaps of such compounds, so either may be the nearer."], "on_the_method": {"known_error": "We have no test on bands as narrow as its holes', whose masses depend strongly on the functional, and whose real carriers often hop as small polarons."}}, "run_times": {"this_property": ["r²SCAN single point with band energies, 3 runs (14 atoms, 144 k-points): from 7 s (bands at 1 k-point) to 17 s (bands at 79 k-points) on 4 vCPUs (AMD EPYC), summing to 41 s.", "r²SCAN single point with band energies, 3 runs (14 atoms, 144 k-points): from 8 s (bands at 271 k-points) to 10 s (bands at 320 k-points) on 16 vCPUs (AMD EPYC), summing to 28 s.", "BoltzTraP2, band interpolation and Boltzmann transport (14 atoms, 6 bands, 389 irreducible k-points): 7 s on 4 vCPUs (AMD EPYC).", "Together these used 11 vCPU-minutes."]}}